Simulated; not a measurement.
{"film": "amorphous In–Ga–Zn oxide (In:Ga:Zn = 1:2:1)", "defect": "an oxygen vacancy", "method": "Plane-wave PAW DFT in VASP 6.6.1, with the potentials In_d, Ga_d_GW, Zn, O and H, at 450 eV, in a periodic amorphous cell of about 72 metal atoms, made self-consistent at the one k-point (¼, ¼, ¼). Each run begins with a rough one in PBEsol, which in a charged cell gives a BRMIX warning, as it starts from neutral atoms. Every run is a single point at a structure that r²SCAN relaxed in our DFT code, in a cell that a learned potential had quenched. A defect's structure is a minimum from a search about one site. It needn't be the lowest there, nor its charge the stable one. The cell has one defect for about 100 O, and a uniform background cancels any charge. Its O are matched to the perfect film's by the least movement, which also names any vacant site, and a distance from the defect is from the nearest of that site and its H. r²SCAN and LAK are meta-GGAs, and HSE06 is a screened hybrid. A quadrupole coupling, as NMR sees it, is C_Q = eQV_zz/h, where V_zz is the largest principal value in size of the electric field gradient at the nucleus, with the atoms at rest and no spin. η is that tensor's asymmetry, from 0 to 1, and near 1 the sign of C_Q means little. Q is 2.85783 for ²H, −25.58 for ¹⁷O, 772 for ¹¹⁵In, 107 for ⁷¹Ga and 122 for ⁶⁷Zn, in mb (Pyykkö, Mol. Phys. 116, 1328, 2018), the last good to 8%. The cores are frozen, so their polarisation is left out. The atoms described are any H, any hydroxyl's O, the nearest metal to any H on metal and, where electrons are trapped, the nearby metal or pair of metals whose spheres gain most s electrons in r²SCAN. Beside an H, those must also match the metals that hold the electrons in our DFT code. If that leaves no O or no metal, the most changed one is added, which is that within 4 Å whose 1s level the defect moves most, up or down. In, Ga and Zn count as bonded to O within 2.65, 2.35 and 2.5 Å, and to H within 2.45, 2.2 and 2.25, and H to O within 1.3.", "film's_making": "The film is modelled by 8 cubic, periodic and stoichiometric cells of 171 atoms, with no surface and no hydrogen of their own. A learned potential cooled each from a melt, at 10 K/ps from 1,900 to 700 K, at no pressure. r²SCAN relaxed the cells to zero pressure, though a cube keeps a shear stress of about 1 GPa, and aged them: it put a vacancy (neutral, and +2) or a proton at each O, or a hydride beside each metal atom, relaxed, undid that and relaxed again, and kept any form that was over 0.04 eV lower with no O–O or metal–metal bond. A wider search can still find lower ones. A sputtered or ALD film isn't made so, and its structure may differ.", "known_errors": "Against PySCF's r²SCAN with all electrons in 11 small molecules, the gradients at In, Ga and Zn were on average 10 to 12% too small with the usual potentials, and 2 to 4% with semicore ones, which free the next s and p shells. With either they were about 4% too small at O, and 3% too large at H. In four cells of amorphous InGaZnO₄, semicore potentials raised In's by 10%, Ga's by 9% and Zn's by 4%. No value here is corrected for that. In five defects' cells with the usual potentials, a cutoff of 600 eV or four k-points moved an element's in r²SCAN by under 1% on average. No larger cell was tried, and no second code has repeated a film.", "lab_check": "Against seven measured couplings of Zn, Ga and O in crystalline oxides and hydroxides, r²SCAN's median miss was 20%, which misses our bar of 15%, LAK's 20% and HSE06's 18%. r²SCAN's were 20 to 26% too small at three Ga, 43% at the one Zn, and up to 17% too large at three O. With semicore potentials, which we tried afterwards, its median miss was 18%. We found none at In or H, or in a film.", "series": "Quadrupole couplings: oxygen vacancies in amorphous In–Ga–Zn oxide (In:Ga:Zn = 1:2:1)", "cell": {"name": "cell 2, site 98", "atoms_with_no_defect": "In18 Ga36 Zn18 O99", "side_Å": 12.88, "film's_density_g/cm³": 5.66}, "charge": "+2", "metals_about_the_vacant_site_in_the_perfect_film": "InGa2", "atoms_within_4_Å_of_the_defect_or_described_below,_by_their_numbers_in_this_cell,_xyz_in_Å": "the vacant site: 0.00 0.00 0.00; O 106: -0.01 -1.09 -1.20; In 15: 1.53 -0.91 0.09; O 95: 1.04 1.56 -0.98; Ga 20: -1.80 -0.96 -0.57; O 82: -2.62 0.63 -0.08; O 145: -0.72 -0.77 2.68; Ga 49: 0.88 2.74 0.48; O 87: 1.17 1.79 2.04; O 163: -1.79 -2.40 0.59; O 111: 1.03 -2.71 1.18; Zn 67: 0.01 1.78 -2.63; O 150: 2.75 -0.63 1.71; Ga 44: -0.50 -1.34 -3.02; Ga 41: -0.56 -2.57 2.17; Zn 69: -2.22 2.46 -0.80; O 144: -2.26 -1.31 -2.34; O 99: -0.86 3.46 0.37; O 81: 0.34 0.13 -3.74; O 153: 3.24 -1.79 -0.67; O 158: -1.94 1.87 -2.82; Ga 40: 2.80 0.91 2.63", "about_this_form": ["The perfect film here is a lower form of the cell, to which the search for this defect led."], "nuclei": [{"nucleus": "¹⁷O of atom 99", "is": "the most changed O within 4 Å", "neighbours_(and_how_many_O_each_metal_has)": "Ga at 1.88 Å (4 O), Zn at 2.03 Å (4 O), Zn at 2.05 Å (4 O)", "from_the_defect_Å": 3.58, "in_the_perfect_film": "Ga at 1.82 Å (4 O), Zn at 1.92 Å (4 O), Zn at 1.93 Å (4 O)", "moved_from_there_Å": 0.75, "in_the_perfect_film_in_r²SCAN": {"C_Q_MHz": 4.24, "η": 0.15}, "C_Q_MHz": {"r²SCAN": -2.53, "LAK": -2.4, "HSE06": -2.65}, "η": {"r²SCAN": 0.77, "LAK": 0.73, "HSE06": 0.76}}, {"nucleus": "⁷¹Ga of atom 49", "is": "the most changed metal within 4 Å", "neighbours": "O at 1.85, 1.88, 1.89 and 1.92 Å; nearest metal Zn at 2.77 Å", "from_the_defect_Å": 2.91, "in_the_perfect_film": "O at 1.82, 1.82, 1.83 and 1.89 Å; nearest metal Zn at 3.04 Å", "moved_from_there_Å": 1.09, "in_the_perfect_film_in_r²SCAN": {"C_Q_MHz": 18.2, "η": 0.35}, "C_Q_MHz": {"r²SCAN": 13.9, "LAK": 13.9, "HSE06": 14.3}, "η": {"r²SCAN": 0.21, "LAK": 0.21, "HSE06": 0.21}}], "other_atoms_within_4_Å": {"columns": "the atom (and its neighbours), its distance from the defect in Å, C_Q in MHz in the perfect film in r²SCAN, the same here in r²SCAN, LAK and HSE06, and η here in r²SCAN", "rows": ["O 106 (InGa2, was InGaZn) 1.62 5.41 6.55 6.20 6.72 0.40", "In 15 (4 O, was 5 O) 1.78 180 -367 -362 -390 0.41", "O 95 (GaZn2) 2.12 5.16 -2.37 -2.22 -2.44 0.59", "Ga 20 (4 O) 2.12 8.5 22.1 22.2 22.7 0.30", "O 82 (Ga2Zn) 2.70 3.85 5.34 5.02 5.49 0.50", "O 145 (Ga3) 2.88 3.99 3.39 3.14 3.47 0.84", "O 87 (InGa2) 2.96 5.70 5.10 4.77 5.26 0.69", "O 163 (Ga3Zn) 3.05 4.08 3.93 3.79 4.01 0.56", "O 111 (In2GaZn) 3.13 -2.33 2.23 2.09 2.25 0.52", "Zn 67 (4 O) 3.18 -19.4 -15.4 -15.7 -16.0 0.69", "O 150 (In2Ga) 3.30 5.93 5.46 5.13 5.66 0.30", "Ga 44 (4 O) 3.34 -11.1 26.9 26.9 27.7 0.30", "Ga 41 (5 O) 3.40 8.8 10.0 10.2 10.5 0.79", "Zn 69 (4 O) 3.41 -25.4 16.8 17.1 16.9 0.58", "O 144 (Ga2Zn) 3.50 4.38 -2.60 -2.52 -2.69 0.68", "O 81 (InGaZn2) 3.76 -3.42 -3.40 -3.26 -3.47 0.35", "O 153 (In2Ga) 3.76 6.70 6.57 6.14 6.81 0.28", "O 158 (GaZn3) 3.90 -3.53 -4.01 -3.88 -4.09 0.46", "Ga 40 (5 O, was 4 O) 3.94 -30.8 -35.1 -35.4 -36.4 0.39"]}, "run_times": ["r²SCAN ground state, with core levels and field gradients, in VASP, 2 runs (170 to 171 atoms): 495 to 732 s each on 16 vCPUs (AMD EPYC).", "LAK ground state, with core levels and field gradients, in VASP (170 atoms): 1,060 s on 16 vCPUs (AMD EPYC).", "HSE06 ground state, with core levels and field gradients, in VASP (170 atoms): 2,750 s on 16 vCPUs (Intel Xeon)."]}